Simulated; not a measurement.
{"series": "on bare Ni(111): HY dissociates at a bond to H", "what_changes": "the molecule HY", "about": "These values are gathered from the members' own records, and the series may have further members that aren't given here. A pair of members is compared in the methods that have both. The methods disagree on it if two put it in opposite orders, each by more than any stated margin, and it's otherwise too close to tell if one is within that margin. Signs are counted likewise. A percentage is null where the mean size is within the margin. Agreement between methods doesn't show that they're right.", "quantities": [{"quantity": "the barrier from the lowest earlier minimum on the surface to the saddle, in eV", "methods_and_checks": ["Plane-wave PAW DFT on slabs in the DFT code, with no zero-point terms. A learned potential proposed the structures, r²SCAN+rVV10 converged them, and any other method is a single point on those. This sort of step missed our check against measurements. Against 10 barriers from the gas to the dissociation of H₂, CH₄ and NH₃ on elemental metals, derived from experiments, r²SCAN+rVV10 was off by 0.34 eV on average (55% of their mean size), and too low in 9. Of 24 differences over 0.3 eV between those cases, r²SCAN+rVV10 had the right sign in 24, and was off by 0.26 eV (35%) on average. Most of the references are for a rigid face, where ours relaxes. That of H₂ on Ru is on the way in from the gas, where ours is a later saddle. No precursor was checked. The methods' agreement is therefore also counted without them."], "members": [{"member": "H₂", "r²SCAN+rVV10": 0.06, "rev-vdW-DF2": 0.07, "RPBE": 0.09}, {"member": "H₂O", "r²SCAN+rVV10": 1.0, "rev-vdW-DF2": 0.93, "RPBE": 1.02}, {"member": "NH₃", "r²SCAN+rVV10": 1.28, "rev-vdW-DF2": 1.27, "RPBE": 1.47}, {"member": "N₂H₄", "r²SCAN+rVV10": 0.94, "rev-vdW-DF2": 0.95, "RPBE": 1.12}], "agreement": {"margin": 0.03, "rev-vdW-DF2 against r²SCAN+rVV10": {"on_each_member's_sign": {"agree": 4, "disagree": 0}, "on_each_pair's_order": {"agree": 5, "disagree": 0, "too_close_to_tell": 1}, "mean_difference": -0.015, "mean_absolute_difference_as_percent_of_the_mean_size": 3.0, "mean_absolute_difference_in_changes_between_members_as_percent_of_their_mean_size": 7.0}, "RPBE against r²SCAN+rVV10": {"on_each_member's_sign": {"agree": 4, "disagree": 0}, "on_each_pair's_order": {"agree": 5, "disagree": 1}, "mean_difference": 0.105, "mean_absolute_difference_as_percent_of_the_mean_size": 12.8, "mean_absolute_difference_in_changes_between_members_as_percent_of_their_mean_size": 17.7}}}, {"quantity": "the largest rise on the whole way from the reactants to the products, any desorption included, in eV", "methods_and_checks": ["Plane-wave PAW DFT on slabs in the DFT code, with no zero-point terms. A learned potential proposed the structures, r²SCAN+rVV10 converged them, and any other method is a single point on those. This sort of step missed our check against measurements. Against 10 barriers from the gas to the dissociation of H₂, CH₄ and NH₃ on elemental metals, derived from experiments, r²SCAN+rVV10 was off by 0.34 eV on average (55% of their mean size), and too low in 9. Of 24 differences over 0.3 eV between those cases, r²SCAN+rVV10 had the right sign in 24, and was off by 0.26 eV (35%) on average. Most of the references are for a rigid face, where ours relaxes. That of H₂ on Ru is on the way in from the gas, where ours is a later saddle. No precursor was checked. The methods' agreement is therefore also counted without them."], "members": [{"member": "H₂", "r²SCAN+rVV10": 0.06, "rev-vdW-DF2": 0.07, "RPBE": 0.12}, {"member": "H₂O", "r²SCAN+rVV10": 1.0, "rev-vdW-DF2": 0.93, "RPBE": 1.02}, {"member": "NH₃", "r²SCAN+rVV10": 1.28, "rev-vdW-DF2": 1.27, "RPBE": 1.47}, {"member": "N₂H₄", "r²SCAN+rVV10": 0.94, "rev-vdW-DF2": 0.95, "RPBE": 1.12}], "agreement": {"margin": 0.03, "rev-vdW-DF2 against r²SCAN+rVV10": {"on_each_member's_sign": {"agree": 4, "disagree": 0}, "on_each_pair's_order": {"agree": 5, "disagree": 0, "too_close_to_tell": 1}, "mean_difference": -0.015, "mean_absolute_difference_as_percent_of_the_mean_size": 3.0, "mean_absolute_difference_in_changes_between_members_as_percent_of_their_mean_size": 7.0}, "RPBE against r²SCAN+rVV10": {"on_each_member's_sign": {"agree": 4, "disagree": 0}, "on_each_pair's_order": {"agree": 5, "disagree": 1}, "mean_difference": 0.113, "mean_absolute_difference_as_percent_of_the_mean_size": 13.7, "mean_absolute_difference_in_changes_between_members_as_percent_of_their_mean_size": 16.9}}}, {"quantity": "the saddle's energy from the gas, in eV", "methods_and_checks": ["Plane-wave PAW DFT on slabs in the DFT code, with no zero-point terms. A learned potential proposed the structures, r²SCAN+rVV10 converged them, and any other method is a single point on those. This sort of step missed our check against measurements. Against 10 barriers from the gas to the dissociation of H₂, CH₄ and NH₃ on elemental metals, derived from experiments, r²SCAN+rVV10 was off by 0.34 eV on average (55% of their mean size), and too low in 9. Of 24 differences over 0.3 eV between those cases, r²SCAN+rVV10 had the right sign in 24, and was off by 0.26 eV (35%) on average. Most of the references are for a rigid face, where ours relaxes. That of H₂ on Ru is on the way in from the gas, where ours is a later saddle. No precursor was checked. The methods' agreement is therefore also counted without them."], "members": [{"member": "H₂", "r²SCAN+rVV10": -0.28, "rev-vdW-DF2": -0.17, "RPBE": 0.12}, {"member": "H₂O", "r²SCAN+rVV10": 0.41, "rev-vdW-DF2": 0.51, "RPBE": 1.0}, {"member": "NH₃", "r²SCAN+rVV10": 0.23, "rev-vdW-DF2": 0.31, "RPBE": 1.02}, {"member": "N₂H₄", "r²SCAN+rVV10": -0.51, "rev-vdW-DF2": -0.3, "RPBE": 0.76}], "agreement": {"margin": 0.03, "rev-vdW-DF2 against r²SCAN+rVV10": {"on_each_member's_sign": {"agree": 4, "disagree": 0}, "on_each_pair's_order": {"agree": 6, "disagree": 0}, "mean_difference": 0.125, "mean_absolute_difference_as_percent_of_the_mean_size": 35.0, "mean_absolute_difference_in_changes_between_members_as_percent_of_their_mean_size": 12.2}, "RPBE against r²SCAN+rVV10": {"on_each_member's_sign": {"agree": 2, "disagree": 2}, "on_each_pair's_order": {"agree": 4, "disagree": 1, "too_close_to_tell": 1}, "mean_difference": 0.763, "mean_absolute_difference_as_percent_of_the_mean_size": 213.3, "mean_absolute_difference_in_changes_between_members_as_percent_of_their_mean_size": 85.9}}}, {"quantity": "the adsorption energy, in eV", "methods_and_checks": ["Plane-wave PAW DFT on slabs in the DFT code, with no zero-point terms. A learned potential proposed the structures, r²SCAN+rVV10 converged them, and any other method is a single point on those. This sort of step missed our check against measurements. Against 10 barriers from the gas to the dissociation of H₂, CH₄ and NH₃ on elemental metals, derived from experiments, r²SCAN+rVV10 was off by 0.34 eV on average (55% of their mean size), and too low in 9. Of 24 differences over 0.3 eV between those cases, r²SCAN+rVV10 had the right sign in 24, and was off by 0.26 eV (35%) on average. Most of the references are for a rigid face, where ours relaxes. That of H₂ on Ru is on the way in from the gas, where ours is a later saddle. No precursor was checked. The methods' agreement is therefore also counted without them."], "members": [{"member": "H₂", "r²SCAN+rVV10": -0.34, "rev-vdW-DF2": -0.24, "RPBE": 0.03}, {"member": "H₂O", "r²SCAN+rVV10": -0.59, "rev-vdW-DF2": -0.43, "RPBE": -0.02}, {"member": "NH₃", "r²SCAN+rVV10": -1.05, "rev-vdW-DF2": -0.96, "RPBE": -0.45}, {"member": "N₂H₄", "r²SCAN+rVV10": -1.45, "rev-vdW-DF2": -1.25, "RPBE": -0.36}], "agreement": {"margin": 0.03, "rev-vdW-DF2 against r²SCAN+rVV10": {"on_each_member's_sign": {"agree": 4, "disagree": 0}, "on_each_pair's_order": {"agree": 6, "disagree": 0}, "mean_difference": 0.138, "mean_absolute_difference_as_percent_of_the_mean_size": 16.0, "mean_absolute_difference_in_changes_between_members_as_percent_of_their_mean_size": 10.3}, "RPBE against r²SCAN+rVV10": {"on_each_member's_sign": {"agree": 2, "disagree": 0, "too_close_to_tell": 2}, "on_each_pair's_order": {"agree": 5, "disagree": 1}, "mean_difference": 0.657, "mean_absolute_difference_as_percent_of_the_mean_size": 76.7, "mean_absolute_difference_in_changes_between_members_as_percent_of_their_mean_size": 57.8}}}, {"quantity": "the reaction energy, in eV", "methods_and_checks": ["Plane-wave PAW DFT on slabs in the DFT code, with no zero-point terms. A learned potential proposed the structures, r²SCAN+rVV10 converged them, and any other method is a single point on those. This sort of step missed our check against measurements. Against 10 barriers from the gas to the dissociation of H₂, CH₄ and NH₃ on elemental metals, derived from experiments, r²SCAN+rVV10 was off by 0.34 eV on average (55% of their mean size), and too low in 9. Of 24 differences over 0.3 eV between those cases, r²SCAN+rVV10 had the right sign in 24, and was off by 0.26 eV (35%) on average. Most of the references are for a rigid face, where ours relaxes. That of H₂ on Ru is on the way in from the gas, where ours is a later saddle. No precursor was checked. The methods' agreement is therefore also counted without them."], "members": [{"member": "H₂", "r²SCAN+rVV10": -1.2, "rev-vdW-DF2": -1.06, "RPBE": -0.74}, {"member": "H₂O", "r²SCAN+rVV10": -1.24, "rev-vdW-DF2": -0.76, "RPBE": -0.06}, {"member": "NH₃", "r²SCAN+rVV10": -1.06, "rev-vdW-DF2": -0.86, "RPBE": -0.15}, {"member": "N₂H₄", "r²SCAN+rVV10": -2.0, "rev-vdW-DF2": -1.67, "RPBE": -0.63}], "agreement": {"margin": 0.03, "rev-vdW-DF2 against r²SCAN+rVV10": {"on_each_member's_sign": {"agree": 4, "disagree": 0}, "on_each_pair's_order": {"agree": 4, "disagree": 2}, "mean_difference": 0.287, "mean_absolute_difference_as_percent_of_the_mean_size": 20.9, "mean_absolute_difference_in_changes_between_members_as_percent_of_their_mean_size": 40.2}, "RPBE against r²SCAN+rVV10": {"on_each_member's_sign": {"agree": 4, "disagree": 0}, "on_each_pair's_order": {"agree": 3, "disagree": 3}, "mean_difference": 0.98, "mean_absolute_difference_as_percent_of_the_mean_size": 71.3, "mean_absolute_difference_in_changes_between_members_as_percent_of_their_mean_size": 104.9}}}]}